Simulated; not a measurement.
{"formula": "C5H4AgN5O4", "space_group": "P2_1/c", "property": "relaxed structure and formation energy", "method": {"name": "r²SCAN+rVV10", "program": "dft", "known_error": "On molecular and organic crystals with hydrogen in our tests, none with a Hubbard U, it put 14 formation energies 0.1 eV per atom below their measured enthalpies, and made volumes 5% too small, on average. Its competing phases and elements may have used any of our builds. Put on one zero, their energies agreed within 0.13 meV per atom in nine of ten, but about one magnetic run in fifty ended in another state."}, "notes": ["The hull is built from a list of measured and predicted phases of these elements, in the same method. Most of those were relaxed by a learned potential and then loosely by DFT, which in a few left the potential's cell as it was.", "In our tests the cohesive energies of 22 transition metals missed by 0.4 eV per atom on average, and a compound carries its elements' errors in proportion.", "The formation energy leaves out zero-point energy, which matters with so much hydrogen.", "The cohesive energy is relative to free atoms, and not to free molecules.", "An organic compound can lie far above the hull and still keep, since its bonds change only over high barriers.", "The groups are judged by their atoms' distances, and leave out bonds to metals.", "A label such as C1 counts that element's sites, in the structure's order.", "The formation energy is relative to fcc Ag, graphite, O₂ molecules, N₂ molecules and H₂ molecules.", "Our list of phases has no other structure of this formula, so none was compared.", "r²SCAN+rVV10 puts Cu's and Ag's filled d levels too high, so such a compound's gap is typically 0.6 to 1.1 eV too narrow, and can close."], "values": {"formation_energy_eV_per_atom": -0.189, "energy_above_hull_meV_per_atom": 412, "cohesive_energy_eV_per_atom": 4.74, "band_gap_eV": 2.49, "gap_is_direct": false, "least_direct_gap_eV": 2.57, "density_g_per_cm3": 2.54, "volume_Å3_per_atom": 10.52, "magnetic_order": "none", "covalent_groups_of_non_metals_per_formula_unit": {"C5H4N4O": 1, "NO3": 1}, "dimensions_of_bonding": 0, "is_polar": false, "nearest_neighbours_Å": {"O–H": 1.03, "C–H": 1.08, "O–N": 1.24, "C–O": 1.31, "C–N": 1.32, "Ag–N": 2.17}, "neighbours": {"Ag": "2 N at 2.17 and 2.18 Å (163° apart), 3 O (1 at 2.58, 1 at 2.68 and 1 at 2.94 Å) and 1 Ag at 3.05 Å [2 more O at 3.12 to 3.20 Å]", "C1": "3 N (2 at 1.33 and 1 at 1.37 Å)", "C2": "1 H at 1.08 Å, 1 N at 1.35 Å and 1 C at 1.36 Å (N–C–C 117°)", "C3": "1 H at 1.08 Å and 2 C at 1.36 and 1.42 Å (C–C–C 119°)", "C4": "1 O at 1.31 Å, 1 N at 1.34 Å and 1 C at 1.42 Å", "C5": "1 H at 1.08 Å and 2 N at 1.32 and 1.35 Å (N–C–N 115°)", "O1": "1 N at 1.28 Å", "O2": "1 N at 1.24 Å and 2 Ag at 2.68 and 2.94 Å", "O3": "1 N at 1.25 Å and 1 Ag at 2.58 Å (N–O–Ag 108°)", "O4": "1 H at 1.03 Å and 1 C at 1.31 Å", "N1": "2 C at 1.35 and 1.37 Å and 1 N at 1.36 Å", "N2 and N3": "2 C at 1.33 to 1.35 Å (104 to 117° apart) and 1 Ag at 2.17 to 2.18 Å", "N4": "1 C at 1.32 Å and 1 N at 1.36 Å (C–N–N 102°)", "N5": "3 O (1 at 1.24, 1 at 1.25 and 1 at 1.28 Å)", "H1, H2 and H3": "1 C at 1.08 Å", "H4": "1 O at 1.03 Å, facing 1 O at 1.51 Å (O–H···O 171°)"}, "shortest_distances_of_other_pairs_Å": {"Ag–C": 3.04}, "lowest_mixture_of_other_formulas": [{"formula": "C3H3O3N3", "space_group": "C2/c", "share_of_atoms": 0.842, "formation_energy_eV_per_atom": -0.711, "structure_is_from": "the Materials Project"}, {"formula": "N2", "space_group": "P4_2/mnm", "share_of_atoms": 0.053, "formation_energy_eV_per_atom": -0.047, "structure_is_from": "the Materials Project"}, {"formula": "Ag", "share_of_atoms": 0.053}, {"formula": "C", "share_of_atoms": 0.053}], "energy_above_that_mixture_meV_per_atom": 412}, "structure": {"cell": {"a": 5.302, "b": 17.689, "c": 8.59, "beta": 97.07}, "sites": [["Ag", "4e", 0.2147, 0.0535, 0.4704], ["C", "4e", 0.0173, 0.575, 0.726], ["C", "4e", 0.0839, 0.1572, 0.9927], ["C", "4e", 0.2735, 0.1861, 0.9177], ["C", "4e", 0.3125, 0.1572, 0.768], ["C", "4e", 0.322, 0.5156, 0.6448], ["O", "4e", 0.2328, 0.7089, 0.1992], ["O", "4e", 0.2632, 0.5894, 0.1456], ["O", "4e", 0.3956, 0.1571, 0.3045], ["O", "4e", 0.4953, 0.1811, 0.691], ["N", "4e", 0.059, 0.6014, 0.5813], ["N", "4e", 0.1673, 0.1023, 0.6975], ["N", "4e", 0.1859, 0.5205, 0.7678], ["N", "4e", 0.2543, 0.563, 0.5282], ["N", "4e", 0.3681, 0.6507, 0.1798], ["H", "4e", 0.0381, 0.1744, 0.1069], ["H", "4e", 0.3918, 0.2312, 0.9707], ["H", "4e", 0.4771, 0.0238, 0.1423], ["H", "4e", 0.4058, 0.7263, 0.756]], "relaxed_in": "r²SCAN+rVV10", "before_relaxation": {"source": "a measured one from the Crystallography Open Database", "space_group": "P2_1/c", "cell": {"a": 5.388, "b": 18.245, "c": 8.71, "beta": 97.95}, "sites": [["Ag", "4e", 0.2058, 0.0569, 0.469], ["C", "4e", 0.027, 0.5717, 0.7277], ["C", "4e", 0.0605, 0.1539, 0.9855], ["C", "4e", 0.241, 0.1833, 0.9146], ["C", "4e", 0.2867, 0.1559, 0.7662], ["C", "4e", 0.3219, 0.5113, 0.6511], ["O", "4e", 0.2573, 0.7097, 0.2022], ["O", "4e", 0.2856, 0.5968, 0.1279], ["O", "4e", 0.3825, 0.16, 0.3081], ["O", "4e", 0.463, 0.1811, 0.6926], ["N", "4e", 0.0726, 0.5978, 0.5875], ["N", "4e", 0.1527, 0.1005, 0.6965], ["N", "4e", 0.1866, 0.5167, 0.771], ["N", "4e", 0.2641, 0.5582, 0.5366], ["N", "4e", 0.3838, 0.6548, 0.1736], ["H", "4e", 0.0274, 0.1711, 0.0811], ["H", "4e", 0.3373, 0.2217, 0.9612], ["H", "4e", 0.4481, 0.0234, 0.1499], ["H", "4e", 0.474, 0.718, 0.756]]}}, "measured": ["Measured at an unlisted temperature: a = 5.388 Å, b = 18.245 Å, c = 8.710 Å and β = 97.95° (Dalton Transactions, 2001; COD 1101058). The relaxed volume is 5.7% smaller. In the measured cell, the relaxed fractional coordinates put every atom but H within 0.25 Å of its measured place, and every H within 0.40 Å. A measured place of H is often rough, above all where it was found with X-rays, which hardly see H and put it too near the atom that it is bonded to."], "notes_on_the_results": {"notes": ["DFT reaches this structure both by itself and after a learned potential has taken the relaxation's first steps. No distortion of lower symmetry was looked for, except any that an order of spins or orbitals brings, so the crystal may be unstable against one.", "Its volume ends 6% smaller than in the measured structure from which it began. The calculation leaves out thermal and zero-point expansion.", "Through its 3 O, Ag shares an edge with 1 Ag, and corners with 3 N. Through its 3 O, N5 shares corners with 3 Ag. That count leaves out C.", "The strongest bonds, judged by their lengths, form separate Ag₂C₁₀O₈N₁₀H₈ groups, and the shortest contact between those is O–H at 1.51 Å. Between atoms other than H it is O–O at 2.53 Å.", "No moments survive from a start with parallel spins.", "The band gap is indirect, from Γ to the zone-boundary point k = (0.5, 0, 0). The least direct gap lies at Γ. Here k is in the reciprocal axes of the conventional cell."]}, "run_times": {"relaxation_and_ground_state": ["The learned potential PET-MAD, first guess at the structure, which DFT may not use (76 atoms): 57 s on 4 vCPUs (AMD EPYC).", "r²SCAN+rVV10 single point, 2 runs (76 atoms, 12 k-points, spin-polarised): 20 to 26 s each on 16 vCPUs (Intel Xeon).", "r²SCAN+rVV10 relaxation, 3 runs (76 atoms): from 39 s (56 k-points, 2 steps) to 56 s (8 k-points, 13 steps) on 16 vCPUs (Intel Xeon), summing to 2.5 min.", "r²SCAN+rVV10 single point with band energies, 2 runs (76 atoms, 18 k-points): 24 s (bands at 20 k-points) and 33 s (bands at 41 k-points) on 16 vCPUs (Intel Xeon).", "Together these used 71 vCPU-minutes."]}}